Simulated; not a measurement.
{"formula": "Ca3PtAl3Sn2", "space_group": "P-62m", "property": "relaxed structure and formation energy", "method": {"name": "r²SCAN", "program": "dft", "known_error": "On alloys and other crystals with few anions or none in our tests, it missed measured formation enthalpies by 0.05 eV per atom and volumes by 1.5% on average. Its competing phases and elements may have used any of our builds. Put on one zero, their energies agreed within 0.13 meV per atom in nine of ten, but about one magnetic run in fifty ended in another state."}, "notes": ["A learned potential took the relaxation's first steps, and DFT finished it. No distortion of lower symmetry was looked for, except any that an order of spins or orbitals brings, so the crystal may be unstable against one.", "The values with spin–orbit coupling rest on a further run, with no atom moved. All the others leave it out.", "The hull is built from a list of measured and predicted phases of these elements, in the same method. Most of those were relaxed by a learned potential and then loosely by DFT, which in a few left the potential's cell as it was.", "In our tests the cohesive energies of 22 transition metals missed by 0.4 eV per atom on average, and a compound carries its elements' errors in proportion.", "The states at the Fermi level are averaged over about 0.1 eV.", "The formation energy is relative to fcc Ca, fcc Pt, fcc Al and grey Sn.", "Our list of phases has no other structure of this formula, so none was compared.", "r²SCAN puts grey tin, the reference for Sn, about 0.1 eV per atom too far below white tin, the metal (against the real difference in Mehl et al., arXiv:2010.07168). So a metal's formation energy can be about 0.1 eV too high for each Sn atom, as our fit to measured intermetallics also finds, with a wide scatter. That changes its energy above the hull only where elemental Sn is a competing phase."], "structure": {"cell": {"a": 7.258, "c": 4.439}, "sites": [["Ca", "3f", 0.4104, 0, 0], ["Pt", "1a", 0, 0, 0], ["Al", "3g", 0.7805, 0, 0.5], ["Sn", "2d", "1/3", "2/3", 0.5]], "relaxed_in": "r²SCAN", "before_relaxation": {"source": "a calculated one from the Alexandria database", "space_group": "P-62m", "cell": {"a": 7.273, "c": 4.472}, "sites": [["Ca", "3f", 0.4105, 0, 0], ["Pt", "1a", 0, 0, 0], ["Al", "3g", 0.78, 0, 0.5], ["Sn", "2d", "1/3", "2/3", 0.5]]}}, "values": {"formation_energy_eV_per_atom": -0.731, "energy_above_hull_meV_per_atom": 82, "cohesive_energy_eV_per_atom": 3.98, "band_gap_eV": 0.0, "states_at_fermi_level_per_eV_per_atom": 0.3, "unenhanced_sommerfeld_coefficient_mJ_per_K2_per_mol_of_atoms": 0.71, "density_g_per_cm3": 5.2, "volume_Å3_per_atom": 22.5, "magnetic_order": "none", "formation_energy_with_spin_orbit_eV_per_atom": -0.73, "band_gap_with_spin_orbit_eV": 0.0, "states_at_fermi_level_with_spin_orbit_per_eV_per_atom": 0.31, "dimensions_of_bonding": 3, "is_polar": false, "nearest_neighbours_Å": {"Pt–Al": 2.73, "Al–Sn": 2.92, "Ca–Pt": 2.98}, "neighbours": {"Ca": "1 Pt at 2.98 Å, 4 Sn at 3.12 Å, 6 Al (4 at 3.40 and 2 at 3.48 Å) and 4 Ca at 3.80 Å", "Pt": "6 Al at 2.73 Å and 3 Ca at 2.98 Å", "Al": "2 Pt at 2.73 Å, 2 Al at 2.76 Å, 2 Sn at 2.92 Å and 6 Ca (4 at 3.40 and 2 at 3.48 Å)", "Sn": "3 Al at 2.92 Å and 6 Ca at 3.12 Å"}, "lowest_mixture_of_other_formulas": [{"formula": "Ca2Pt3Al9", "space_group": "Cmcm", "share_of_atoms": 0.518, "formation_energy_eV_per_atom": -0.869}, {"formula": "CaSn", "space_group": "Cmcm", "share_of_atoms": 0.37, "formation_energy_eV_per_atom": -0.75, "structure_is_from": "the Materials Project"}, {"formula": "Ca2Sn", "space_group": "Pnma", "share_of_atoms": 0.111, "formation_energy_eV_per_atom": -0.766, "structure_is_from": "the Materials Project"}], "energy_above_that_mixture_meV_per_atom": 82}, "notes_on_the_results": {"notes": ["No moments survive from a start with parallel spins."]}, "run_times": {"relaxation_and_ground_state": ["The learned potential PET-MAD, first guess at the structure, which DFT may not use (9 atoms): 13 s on 4 vCPUs (AMD EPYC).", "r²SCAN single point, 4 runs (9 atoms): from 10 s (200 k-points, light settings) to 22 s (539 k-points) on 4 vCPUs (AMD EPYC), summing to 67 s.", "r²SCAN relaxation (9 atoms, 225 k-points, 4 steps): 17 s on 4 vCPUs (AMD EPYC).", "r²SCAN relaxation (9 atoms, 539 k-points, 4 steps): 11 s on 16 vCPUs (AMD EPYC).", "r²SCAN single point with band energies (9 atoms, 324 k-points, bands at 116 k-points): 10 s on 16 vCPUs (AMD EPYC).", "r²SCAN single point with density of states (9 atoms, 112 k-points, 896-point k-mesh for the density of states): 24 s on 4 vCPUs (AMD EPYC).", "r²SCAN+SOC single point with density of states (9 atoms, 112 k-points, 896-point k-mesh for the density of states): 14 s on 16 vCPUs (AMD EPYC).", "Together these used 17 vCPU-minutes."]}}